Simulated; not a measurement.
{"formula": "RbAuPo2", "space_group": "P4/mbm", "property": "Mössbauer parameters", "of": {"nucleus": "197Au"}, "method": {"name": "r²SCAN+rVV10", "program": "dft", "known_error": "Those of linear gold(I) were 11 to 38% too small, and those of square-planar gold(III) up to 1.9 mm/s off, most of all where the measured one is near zero."}, "notes": ["Spin–orbit coupling is left out, which can move the gradients at and beside Au and Po. In our tests it moved some heavy elements' by next to nothing, and Bi's in Bi₂Se₃ by over half.", "The remaining notes are on the crystal's structure and ground state.", "Nearly all the compounds of Po from which the hull is built are copies of like elements' compounds, so a missing competing phase is likelier than usual.", "Without spin–orbit coupling, the gap in r²SCAN+rVV10 of a compound of Pb, Bi or Po can be far wider than the real one, as it is in PbTe and Bi₂Te₃.", "With spin–orbit coupling a gap in r²SCAN+rVV10 is usually too narrow, so it needn't be nearer the real one than the gap without."], "structure": {"cell": {"a": 8.412, "c": 4.142}, "sites": [["Rb", "2a", 0, 0, 0], ["Au", "2d", 0, 0.5, 0], ["Po", "4h", 0.1541, 0.6541, 0.5]], "relaxed_in": "r²SCAN+rVV10", "starting_structure": "a guess, made by putting other elements into another crystal's structure, with its cell estimated from like compounds, by learned potentials and a fit to DFT's volumes"}, "values": {"sites": {"Au": {"isomer_shift_mm_per_s": null, "quadrupole_splitting_mm_per_s": 2.58, "Vzz_1e21_V_per_m2": 24.0, "asymmetry": 0.25, "Vzz_axis": "at right angles to c"}}}, "ground_state": {"method": "r²SCAN+rVV10", "program": "dft", "energy_above_hull_meV_per_atom": 42, "magnetic_order": "none"}, "notes_on_the_results": {"notes": ["The parameters are for atoms at rest. Velocities are for the γ ray of 77.3 keV. The splitting has the sign of eQVzz, for the ground level's tabulated quadrupole moment Q of +547 mb (Stone, IAEA, INDC(NDS)-0833, 2021).", "At Au the isomer shift comes out as +2.11 mm/s.", "By Löwdin's projections in the DFT code, Au's d orbitals hold 9.63 electrons, and dxy + dx²−y² − (dxz + dyz)/2 − dz² is −0.27, with z along the axis of Vzz. These counts move charge from anions to cations, so they compare only between sites with like neighbours, and to about 0.03 electron. A positive imbalance makes Vzz more positive, but uneven p orbitals, which aren't counted, often outweigh it.", "The isomer shift is against a source in Pt, from the density at the nucleus by a straight line that is fitted to the measured shifts of 12 sites. It misses those by nearly a fifth of their range, so the shift isn't given as a value.", "The remaining notes are on the crystal's structure and ground state.", "Spin–orbit coupling takes the ground state's density of states at the Fermi level from 0.00 to 0.17 per eV per atom."]}, "run_times": {"this_property": ["r²SCAN+rVV10 single point with electric field gradients (8 atoms, 160 k-points): 23 s on 4 vCPUs (Intel Xeon).", "r²SCAN+rVV10 single point (8 atoms, 160 k-points): 35 s on 4 vCPUs (Intel Xeon).", "Together these used 3.9 vCPU-minutes."]}}